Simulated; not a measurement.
{"formula": "ZnF2", "space_group": "P4_2/mnm", "property": "the optical frequencies, with the atoms that move in each", "method": {"name": "lattice dynamics at Γ, starting from the crystal as relaxed in BLYP", "program": "our DFT code", "run_in": "BLYP", "as_run": ["Our DFT code calculated the vibrations at Γ by perturbation theory in BLYP, for the relaxed crystal."], "in_general": "The harmonic frequencies at the zone centre of the primitive cell are calculated in the ground state's own method and magnetic order, for a metal or an insulator. They leave out the longitudinal shift, anharmonicity and the rest of the zone, so they can't show that a crystal is stable. Against 15 or more crystals' measurements, r²SCAN's and HSE06's highest frequency was typically 2 or 3% off, more if soft. Our DFT code gives the force constants, or VASP the forces on displaced atoms, from which our own scripts take them. The scripts impose the crystal's symmetry and the acoustic sum rule, and find the modes."}, "notes": ["Our DFT code calculated the vibrations at Γ by perturbation theory in BLYP, for the relaxed crystal."], "values": {"lowest_optical_vibration_at_Γ_in_cm⁻¹": 78, "highest_vibration_at_Γ_without_the_longitudinal_shift_in_cm⁻¹": 471}, "structure": {"cell": {"a": 4.842, "c": 3.198}, "sites": [["Zn", "2a", 0, 0, 0], ["F", "4f", 0.3045, 0.3045, 0]], "relaxed_in": "BLYP", "starting_structure": "a measured one from the Crystallography Open Database"}, "notes_on_the_results": {"notes": ["Optical vibrations at Γ in cm⁻¹, each with the element that has the largest share of its kinetic energy: 78 (100% F), 114 (86% Zn), 162 (×2, 72% F), 212 (×2, 100% F), 220 (×2, 98% Zn), 240 (100% F), 262 (63% F), 295 (100% F), 320 (86% F), 333 (×2, 89% F), 471 (100% F). In a polar crystal these are the transverse frequencies.", "Each element's frequency in cm⁻¹, if one of its atoms moved in every primitive cell, all in step, with the other atoms held, as a root mean square over sites and directions: Zn 175 and F 264. That leaves out the forces between an atom and its own copies, the nearest 3.2 Å away, so an atom that moved alone could be far faster. The root mean square of all the frequencies at Γ, with the three acoustic ones as zero, is 238 cm⁻¹."]}, "run_times": {"this_calculation": ["Our DFT code, BLYP DFPT Γ-point phonons with their ground state (6 atoms, 175 k-points): 13 s on 4 vCPUs (Intel Xeon)."]}}